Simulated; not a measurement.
{"formula": "C6H10N4O6", "space_group": "C2/c", "property": "electric field gradients and quadrupole couplings", "method": {"name": "r²SCAN+rVV10", "program": "dft", "known_error": "In our tests on 74 crystals, 83 quadrupole couplings of various elements lay typically 10% from the measured ones, and within 25% four times in five, though small ones can be far off."}, "notes": ["The gradients are for atoms at rest. Vzz is the tensor's principal value of largest size. A coupling is the size of eQVzz/h, for the isotope's tabulated quadrupole moment Q (Stone, IAEA, INDC(NDS)-0833, 2021). A site's number counts its element's sites in the structure's order.", "Our tests had no ²H, and no ¹⁴N in a molecule. Where water or a CH₃, NH₃ or NH₄ group turns, a measured coupling is an average, and can be far smaller.", "The remaining notes are on the crystal's structure and ground state.", "In a crystal of molecules, the gap in r²SCAN+rVV10 was typically 35 to 45% narrower than by G₀W₀ in our tests."], "caution": "Some of these results are doubtful; see the notes after them.", "structure": {"cell": {"a": 15.716, "b": 9.587, "c": 7.029, "beta": 114.22}, "sites": [["C", "4e", 0, 0.0396, 0.25], ["C", "4e", 0, 0.3301, 0.25], ["C", "8f", 0.0666, 0.2557, 0.4114], ["C", "8f", 0.0683, 0.1112, 0.4133], ["H", "4e", 0, 0.443, 0.25], ["H", "4e", 0, 0.9267, 0.25], ["H", "8f", 0.1217, 0.0552, 0.54], ["H", "8f", 0.1198, 0.34, 0.7118], ["H", "8f", 0.1423, 0.4337, 0.5387], ["H", "8f", 0.2006, 0.2817, 0.6336], ["O", "8f", 0.1119, 0.388, 0.9427], ["O", "8f", 0.1732, 0.1825, 0.0343], ["O", "8f", 0.2091, 0.3497, 0.2627], ["N", "8f", 0.1367, 0.3322, 0.5829], ["N", "8f", 0.1652, 0.3045, 0.081]], "relaxed_in": "r²SCAN+rVV10", "starting_structure": "a measured one from the Crystallography Open Database"}, "values": {"sites": {"C1": {"Vzz_1e21_V_per_m2": 3.25, "asymmetry": 0.05}, "C2": {"Vzz_1e21_V_per_m2": 2.22, "asymmetry": 0.04}, "C3": {"Vzz_1e21_V_per_m2": -3.11, "asymmetry": 0.42}, "C4": {"Vzz_1e21_V_per_m2": 2.79, "asymmetry": 0.22}, "H1": {"Vzz_1e21_V_per_m2": 2.83, "asymmetry": 0.09, "isotope": "2H", "quadrupole_coupling_size_MHz": 0.195, "highest_NQR_line_MHz": 0.151}, "H2": {"Vzz_1e21_V_per_m2": 2.87, "asymmetry": 0.04, "isotope": "2H", "quadrupole_coupling_size_MHz": 0.199, "highest_NQR_line_MHz": 0.151}, "H3": {"Vzz_1e21_V_per_m2": 2.81, "asymmetry": 0.06, "isotope": "2H", "quadrupole_coupling_size_MHz": 0.194, "highest_NQR_line_MHz": 0.149}, "H4": {"Vzz_1e21_V_per_m2": 2.36, "asymmetry": 0.03, "isotope": "2H", "quadrupole_coupling_size_MHz": 0.163, "highest_NQR_line_MHz": 0.123}, "H5": {"Vzz_1e21_V_per_m2": 2.6, "asymmetry": 0.07, "isotope": "2H", "quadrupole_coupling_size_MHz": 0.179, "highest_NQR_line_MHz": 0.138}, "H6": {"Vzz_1e21_V_per_m2": 2.54, "asymmetry": 0.04, "isotope": "2H", "quadrupole_coupling_size_MHz": 0.176, "highest_NQR_line_MHz": 0.134}, "O1": {"Vzz_1e21_V_per_m2": 21.9, "asymmetry": 0.62, "isotope": "17O", "quadrupole_coupling_size_MHz": 13.5, "highest_NQR_line_MHz": 3.81}, "O2": {"Vzz_1e21_V_per_m2": -20.8, "asymmetry": 0.99, "isotope": "17O", "quadrupole_coupling_size_MHz": 12.9, "highest_NQR_line_MHz": 3.41}, "O3": {"Vzz_1e21_V_per_m2": 21.4, "asymmetry": 0.77, "isotope": "17O", "quadrupole_coupling_size_MHz": 13.2, "highest_NQR_line_MHz": 3.64}, "N1": {"Vzz_1e21_V_per_m2": 2.79, "asymmetry": 0.05, "Vzz_axis": "towards a neighbouring C", "isotope": "14N", "quadrupole_coupling_size_MHz": 1.38, "highest_NQR_line_MHz": 1.05}, "N2": {"Vzz_1e21_V_per_m2": 0.5, "asymmetry": 0.22, "Vzz_axis": "at 75° to its shortest bond (to O)", "isotope": "14N", "quadrupole_coupling_size_MHz": 0.247, "highest_NQR_line_MHz": 0.199}}}, "ground_state": {"method": "r²SCAN+rVV10", "program": "dft", "energy_above_hull_meV_per_atom": 442, "magnetic_order": "none"}, "notes_on_the_results": {"notes": ["By Löwdin's projections, N1's p orbital along the axis of Vzz holds 1.26 electrons, and the two across it 1.42 each on average; N2's p orbital along the axis of Vzz holds 0.99 electrons, and the two across it 1.07 each on average. These counts move charge from anions to cations, so they compare only between sites with like neighbours, and to about 0.03 electron. In our tests an imbalance of under 0.2 electron followed the gradient poorly.", "Where the asymmetry is near 1, Vzz's sign and axis say little."]}, "run_times": {"this_property": ["r²SCAN+rVV10 single point with electric field gradients (52 atoms, 80 k-points): 15 s on 16 vCPUs (AMD EPYC).", "r²SCAN+rVV10 single point (52 atoms, 80 k-points): 35 s on 16 vCPUs (Intel Xeon).", "Together these used 13 vCPU-minutes."]}}